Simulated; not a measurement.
{"formula": "Mn2FePt5", "space_group": "Cmmm", "property": "magnetocrystalline anisotropy and orbital moments", "method": {"name": "r²SCAN with spin–orbit coupling, in the projected form, by second variation, summed by tetrahedra", "program": "dft", "known_error": "On 20 ferromagnetic metals in our tests, given their measured structures and orders, it had the measured easy direction for 16 and the anisotropy constant within a factor of two for 10, but another order can reverse its sign. r²SCAN has no unique form for spins that can tilt. On 60 random magnets with small cells, in the DFT code but with smearing, older PAW data and coarser k-meshes, the spin–orbit part in its multicollinear form, which we trust less, differed from the projected form's by a median of 21%, and had the other sign for 6. In the projected form, second variation came within 10% of self-consistent runs for 56 of the 58 of those that had both."}, "notes": ["In the calculated order, spins are opposed in all of the Fe–Mn pairs at 2.87 Å and in none of the Mn–Mn pairs at 3.75 Å. The real crystal's pattern can be another.", "The anisotropy field is 2K/M, the magnetic hardness is √(K/μ₀M²), and the bound on the energy product is for a coercivity as large as that field.", "With so heavy an element, second variation can be a third off a self-consistent result.", "The anisotropy is for 0 K, and includes the dipolar energy. We haven't tested the orbital moments against measurements.", "An element's sites are numbered as they come in the structure.", "The remaining notes are on the crystal's structure and ground state.", "r²SCAN puts the magnetic metals Cr, Fe and Co too low in energy beside many of their compounds, so one that has been made can seem unstable, most of all where that element is among its competing phases.", "r²SCAN can give a metal moments that are too large, or that the real one lacks, and can choose the wrong order."], "values": {"anisotropy_constant_MJ_per_m3": 7.1, "anisotropy_energy_meV_per_magnetic_atom": 1.7, "easy_axis": "c", "hard_axis": "a", "direction_is_clear_of_the_k_point_error": true, "anisotropy_field_T": 39, "magnetic_hardness_parameter": 6.6, "bound_on_the_energy_product_kJ_per_m3": 41, "spin_magnetisation_T": 0.45, "orbital_moments_μB": {"spins along c": {"Mn": 0.024, "Fe": 0.074, "Pt1": 0.02, "Pt2": 0.032, "Pt3": 0.039}, "spins along b": {"Mn": 0.021, "Fe": 0.07, "Pt1": 0.032, "Pt2": 0.036, "Pt3": 0.031}}}, "structure": {"cell": {"a": 7.552, "b": 7.927, "c": 3.928}, "sites": [["Mn", "4i", 0, 0.2364, 0], ["Fe", "2c", 0.5, 0, 0.5], ["Pt", "2d", 0, 0, 0.5], ["Pt", "4f", 0.25, 0.25, 0.5], ["Pt", "4g", 0.272, 0, 0]], "relaxed_in": "r²SCAN", "starting_structure": "a calculated one from the Open Quantum Materials Database"}, "ground_state": {"method": "r²SCAN", "program": "dft", "energy_above_hull_meV_per_atom": 12, "magnetic_order": "ferrimagnetic"}, "notes_on_the_results": {"notes": ["Spin–orbit coupling is added to the collinear state by second variation. In r²SCAN the spin moments within atomic spheres are Mn 4.04, Fe −3.47, Pt1 0.14, Pt2 −0.05, Pt3 −0.07 μB. The magnetic atoms are taken to be those of Mn and Fe.", "The easiest direction is c. Spins along b cost 1.74 meV per magnetic atom more, and along a, the hardest, 2.17. The barrier between the first two is K = 7.10 MJ/m³, to within about 0.17 from the k-points and how they are summed.", "In meV per magnetic atom, the energy along b less that along c is made of +1.69 from spin–orbit coupling in second variation with smearing, +0.03 from removing the smearing and +0.02 from the dipolar fields between the atoms (without a sample's shape). Half the change in each element's spin–orbit energy is Mn −0.01, Fe −0.13, Pt +1.80. That splits what two elements cause together equally between them, and would add up to the first part if second order were exact.", "Orbital moments are means over a site's atoms, projected on orthogonalised (Löwdin) atomic orbitals, in second variation, and positive where parallel to the atom's spin.", "The dipolar part is summed over the spin density of the run without spin–orbit coupling. It leaves out each atom's field on itself, taking an atom to be all the points that lie nearest to it.", "In its projected form, r²SCAN sees the spin density only along the direction that is being tested, so a tilt of the spins away from that direction has no exchange field.", "The finest k-mesh has 3,456 points. The directions' energies are summed on it by tetrahedra, which have no smearing but converge more slowly with the k-mesh. The density, the spin and orbital moments and the elements' shares have a Gaussian smearing of 0.1 eV. The PAW data and the cutoff, of 627 eV, are the defaults of the DFT code."]}, "run_times": {"this_property": ["r²SCAN single point (8 atoms, 432 k-points, spin-polarised): 33 s on 4 vCPUs (Intel Xeon).", "NumPy and SciPy, dipolar sum over the spin density: 5 s on 4 vCPUs (Intel Xeon).", "r²SCAN single point with force-theorem magnetic anisotropy, continued from the converged state (8 atoms, 432 k-points, 3,456-point k-mesh for the non-self-consistent bands, spin-polarised): 5.1 min on 4 vCPUs (Intel Xeon).", "Together these used 23 vCPU-minutes."]}}